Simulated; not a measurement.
{"formula": "NaLaP2O7", "space_group": "Pnma", "property": "band gap", "method": {"name": "HSE06, without phonons or spin–orbit coupling, but for the values that name the coupling", "program": "dft"}, "values": {"band_gap_eV": 7.14, "gap_type": "direct", "valence_top_at": "Γ", "conduction_bottom_at": "Γ", "least_direct_gap_eV": 7.14, "band_gap_with_spin_orbit_eV": 7.11}, "structure": {"cell": {"a": 8.654, "b": 5.324, "c": 12.733}, "sites": [["Na", "4c", 0.1203, 0.25, 0.0792], ["La", "4c", 0.1803, 0.25, 0.764], ["P", "4c", 0.0176, 0.25, 0.3194], ["P", "4c", 0.2681, 0.25, 0.4673], ["O", "4c", 0.0866, 0.25, 0.4362], ["O", "4c", 0.2697, 0.25, 0.5856], ["O", "4c", 0.3439, 0.25, 0.1746], ["O", "8d", 0.0735, 0.0094, 0.2659], ["O", "8d", 0.1583, 0.5148, 0.9216]], "relaxed_in": "r²SCAN", "starting_structure": "a calculated one from the Materials Project"}, "ground_state": {"method": "r²SCAN", "program": "dft", "energy_above_hull_meV_per_atom": 0, "band_gap_eV": 5.4, "magnetic_order": "none"}, "notes_on_the_results": {"notes": ["The gap with spin–orbit coupling is HSE06's, less the 0.03 eV that the coupling takes from the gap in r²SCAN on this structure."], "on_the_method": {"known_error": "In our tests on 19 crystals other than halides to which it gave over 6 eV, HSE06 missed the measured gap, mostly an edge of absorption, by 0.65 eV on average, and was usually too narrow."}}, "run_times": {"this_property": ["HSE06 single point with band energies (44 atoms, 18 k-points, bands at 6 k-points): 56 s on 32 vCPUs (AMD EPYC).", "r²SCAN+SOC single point with band energies (44 atoms, 24 k-points, with a search for the band edges over many further k-points): 44 s on 16 vCPUs (AMD EPYC).", "Together these used 42 vCPU-minutes.", "Of these, the runs added for a study of the band edges with spin–orbit coupling (methods run: r²SCAN+SOC) used 12 vCPU-minutes.", "A calculation may also rest on runs that weren't added for it."]}}